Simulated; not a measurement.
{"material": "amorphous Ga₀.₆Al₀.₄O₁.₅ on GaN", "family": "amorphous insulators on GaN and silicon carbide", "design": {"channel": "GaN", "host": "Ga", "guest": "Al", "share": 0.4, "nitrogen": 0}, "what": "one periodic stack of amorphous Ga₀.₆Al₀.₄O₁.₅ and GaN(0001), with two interfaces", "formula": "Al21Ga151H18N120O87", "method": "Quenched from the melt with the learned potential PET-MAD, and partly relaxed in r²SCAN with the channel's inner planes held. The barriers use this stack's line-up, HSE06 edges for the channel, and dielectric-dependent PBE0 edges for the vibrating glass. The channel is two mirrored halves, whose backs are capped with hydrogen and face each other across a gap.", "check_against_measurements": {"summary": "Barriers for holes were compared with 18 photoemission values from three groups, mostly of simple oxides on GaN. A change of insulator within one group's values was 0.63 eV off, against 1.03 eV for predicting no change, but among the metal oxides alone it was hardly better than predicting no change. Barriers for electrons failed the same check (1.6 eV off, no better than no change), and oxynitrides, the interface's own dipole and the other properties are unchecked.", "properties": {"barrier for holes": {"bar": "missed, with an error in a change of 0.63 eV, where 0.5 was allowed and predicting no change gives 1.03", "least_change_taken_as_resolved": "0.65 eV"}}, "failed": {"barrier for electrons": "an error in a change of 1.63 eV, against a bar of 0.50 and 1.60 for predicting no change"}}, "known_limit": "Against 12 measured cases on GaN and SiC, ten of this method's conduction edges were within about 0.8 eV, as often high as low. MgO's was about 3 eV too low, and that of an oxide of Al and Ti 1.5 eV too high. So a change in the barrier for electrons between insulators was no better than predicting none.", "caveats": ["By our own rule, a cell is partly crystallised if its cations' strongest Bragg peak is over half a perfect crystal's. Glassy ones have 0.15 to 0.4 of it, and some lie between.", "The hybrid's gaps of these glasses can miss those of real films by about 2 eV either way. Silica's is 9.9 eV against a measured 8.9 (Afanas'ev and Stesmans, 2000), and MgO's barriers on GaN are 2.3 eV for holes and 0.1 for electrons, against a measured 1.2 and 2.8 (Supardan and colleagues, 2019)."], "against_photoemission": "This very pair wasn't compared. In the check's Ga₂O₃ on GaN, the insulator's conduction edge over the channel's valence edge is 0.38 eV below one group's measured value, and the barrier for holes is within 0.1 eV of one group's measured value. This design may miss by another amount.", "quench_ps": 13.8, "partly_crystallised": false, "strongest_bragg_peak_of_the_cations": 0.188, "barriers_ev": {"electrons": 0.674, "holes": 1.555}, "r2scan_gap_at_one_k_point_ev": 2.31, "largest_force_left_ev_angstrom": 0.026, "structure_from_learned_potential": {"lattice_angstrom": [[9.567, 5.524, 0.0], [-9.567, 5.524, 0.0], [0.0, 0.0, 45.893]], "sites_fractional": [["Ga", 0.0026, 0.5012, 0.6101], ["Ga", 0.169, 0.8394, 0.611], ["Ga", 0.9939, 0.9998, 0.6114], ["Ga", 0.1648, 0.3342, 0.6113], ["Ga", 0.3351, 0.6684, 0.6114], ["Ga", 0.3306, 0.1664, 0.6119], ["Ga", 0.5025, 0.4989, 0.6115], ["Ga", 0.6637, 0.8342, 0.6129], ["Ga", 0.4973, 0.0018, 0.6085], ["Ga", 0.6711, 0.3319, 0.6114], ["Ga", 0.832, 0.668, 0.6099], ["Ga", 0.8297, 0.1642, 0.6102], ["N", 0.1694, 0.6713, 0.5977], ["N", 0.3308, 0.003, 0.596], ["N", 0.1634, 0.1662, 0.598], ["N", 0.3359, 0.5005, 0.5976], ["N", 0.4991, 0.8342, 0.5974], ["N", 0.5021, 0.3321, 0.5983], ["N", 0.6645, 0.6676, 0.5978], ["N", 0.8284, 0.9968, 0.5967], ["N", 0.6657, 0.167, 0.5957], ["N", 0.8344, 0.5017, 0.5975], ["N", 0.9992, 0.8339, 0.5974], ["N", 0.9984, 0.3316, 0.597], ["Ga", 0.1675, 0.6679, 0.555], ["Ga", 0.3327, 0.0006, 0.5542], ["Ga", 0.1662, 0.1664, 0.5552], ["Ga", 0.3339, 0.5, 0.555], ["Ga", 0.5003, 0.8332, 0.5548], ["Ga", 0.5003, 0.3328, 0.5553], ["Ga", 0.666, 0.6671, 0.555], ["Ga", 0.8325, 0.9992, 0.5547], ["Ga", 0.6669, 0.1671, 0.5541], ["Ga", 0.8333, 0.4999, 0.5548], ["Ga", 0.0003, 0.8338, 0.5549], ["Ga", 0.9998, 0.3326, 0.5547], ["N", 0.0, 0.5, 0.5408], ["N", 0.1667, 0.8333, 0.5408], ["N", 0.0, 0.0, 0.5408], ["N", 0.1667, 0.3333, 0.5408], ["N", 0.3333, 0.6667, 0.5408], ["N", 0.3333, 0.1667, 0.5408], ["N", 0.5, 0.5, 0.5408], ["N", 0.6667, 0.8333, 0.5408], ["N", 0.5, 0.0, 0.5408], ["N", 0.6667, 0.3333, 0.5408], ["N", 0.8333, 0.6667, 0.5408], ["N", 0.8333, 0.1667, 0.5408], ["Ga", 0.0, 0.5, 0.4982], ["Ga", 0.1667, 0.8333, 0.4982], ["Ga", 0.0, 0.0, 0.4982], ["Ga", 0.1667, 0.3333, 0.4982], ["Ga", 0.3333, 0.6667, 0.4982], ["Ga", 0.3333, 0.1667, 0.4982], ["Ga", 0.5, 0.5, 0.4982], ["Ga", 0.6667, 0.8333, 0.4982], ["Ga", 0.5, 0.0, 0.4982], ["Ga", 0.6667, 0.3333, 0.4982], ["Ga", 0.8333, 0.6667, 0.4982], ["Ga", 0.8333, 0.1667, 0.4982], ["N", 0.1667, 0.6667, 0.4842], ["N", 0.3333, 1.0, 0.4842], ["N", 0.1667, 0.1667, 0.4842], ["N", 0.3333, 0.5, 0.4842], ["N", 0.5, 0.8333, 0.4842], ["N", 0.5, 0.3333, 0.4842], ["N", 0.6667, 0.6667, 0.4842], ["N", 0.8333, 1.0, 0.4842], ["N", 0.6667, 0.1667, 0.4842], ["N", 0.8333, 0.5, 0.4842], ["N", 0.0, 0.8333, 0.4842], ["N", 1.0, 0.3333, 0.4842], ["Ga", 0.1667, 0.6667, 0.4416], ["Ga", 0.3333, 1.0, 0.4416], ["Ga", 0.1667, 0.1667, 0.4416], ["Ga", 0.3333, 0.5, 0.4416], ["Ga", 0.5, 0.8333, 0.4416], ["Ga", 0.5, 0.3333, 0.4416], ["Ga", 0.6667, 0.6667, 0.4416], ["Ga", 0.8333, 1.0, 0.4416], ["Ga", 0.6667, 0.1667, 0.4416], ["Ga", 0.8333, 0.5, 0.4416], ["Ga", 0.0, 0.8333, 0.4416], ["Ga", 1.0, 0.3333, 0.4416], ["N", 0.0, 0.5, 0.4276], ["N", 0.1667, 0.8333, 0.4276], ["N", 0.0, 0.0, 0.4276], ["N", 0.1667, 0.3333, 0.4276], ["N", 0.3333, 0.6667, 0.4276], ["N", 0.3333, 0.1667, 0.4276], ["N", 0.5, 0.5, 0.4276], ["N", 0.6667, 0.8333, 0.4276], ["N", 0.5, 0.0, 0.4276], ["N", 0.6667, 0.3333, 0.4276], ["N", 0.8333, 0.6667, 0.4276], ["N", 0.8333, 0.1667, 0.4276], ["Ga", 0.0, 0.5, 0.385], ["Ga", 0.1667, 0.8333, 0.385], ["Ga", 0.0, 0.0, 0.385], ["Ga", 0.1667, 0.3333, 0.385], ["Ga", 0.3333, 0.6667, 0.385], ["Ga", 0.3333, 0.1667, 0.385], ["Ga", 0.5, 0.5, 0.385], ["Ga", 0.6667, 0.8333, 0.385], ["Ga", 0.5, 0.0, 0.385], ["Ga", 0.6667, 0.3333, 0.385], ["Ga", 0.8333, 0.6667, 0.385], ["Ga", 0.8333, 0.1667, 0.385], ["N", 0.1667, 0.6667, 0.3711], ["N", 0.3333, 1.0, 0.3711], ["N", 0.1667, 0.1667, 0.3711], ["N", 0.3333, 0.5, 0.3711], ["N", 0.5, 0.8333, 0.3711], ["N", 0.5, 0.3333, 0.3711], ["N", 0.6667, 0.6667, 0.3711], ["N", 0.8333, 1.0, 0.3711], ["N", 0.6667, 0.1667, 0.3711], ["N", 0.8333, 0.5, 0.3711], ["N", 0.0, 0.8333, 0.3711], ["N", 1.0, 0.3333, 0.3711], ["H", 0.3333, 1.0, 0.3488], ["H", 0.1667, 0.1667, 0.3488], ["H", 0.3333, 0.5, 0.3488], ["H", 0.5, 0.8333, 0.3488], ["H", 0.6667, 0.6667, 0.3488], ["H", 0.6667, 0.1667, 0.3488], ["H", 0.8333, 0.5, 0.3488], ["H", 0.0, 0.8333, 0.3488], ["H", 1.0, 0.3333, 0.3488], ["Ga", 0.0004, 0.5029, 0.9989], ["Ga", 0.1679, 0.834, 0.9997], ["Ga", 0.0004, 0.0008, 0.0029], ["Ga", 0.166, 0.3382, 0.0], ["Ga", 0.3436, 0.6694, 0.9995], ["Ga", 0.3321, 0.1657, 0.0021], ["Ga", 0.4996, 0.499, 0.9992], ["Ga", 0.6722, 0.8384, 0.0006], ["Ga", 0.4981, 0.999, 0.0004], ["Ga", 0.669, 0.334, 0.9998], ["Ga", 0.8328, 0.6677, 0.0003], ["Ga", 0.8354, 0.1722, 0.9979], ["N", 0.1719, 0.6678, 0.0118], ["N", 0.3307, 0.9991, 0.0148], ["N", 0.1674, 0.1712, 0.0142], ["N", 0.3349, 0.5, 0.0141], ["N", 0.5044, 0.8345, 0.015], ["N", 0.5018, 0.3333, 0.0136], ["N", 0.6636, 0.6668, 0.0137], ["N", 0.8363, 0.0068, 0.0142], ["N", 0.6676, 0.1672, 0.0133], ["N", 0.8337, 0.5007, 0.014], ["N", 0.0017, 0.8335, 0.0148], ["N", 0.9992, 0.3373, 0.0139], ["Ga", 0.1676, 0.6666, 0.0557], ["Ga", 0.333, 0.9993, 0.0569], ["Ga", 0.167, 0.168, 0.0568], ["Ga", 0.3338, 0.5002, 0.0563], ["Ga", 0.5005, 0.8332, 0.0567], ["Ga", 0.5009, 0.3339, 0.0564], ["Ga", 0.6658, 0.6666, 0.0563], ["Ga", 0.8332, 0.0014, 0.0566], ["Ga", 0.6672, 0.1666, 0.056], ["Ga", 0.8335, 0.4999, 0.0563], ["Ga", 0.0004, 0.8329, 0.0568], ["Ga", 0.9995, 0.3336, 0.0562], ["N", 0.0, 0.5, 0.0705], ["N", 0.1667, 0.8333, 0.0705], ["N", 0.0, 0.0, 0.0705], ["N", 0.1667, 0.3333, 0.0705], ["N", 0.3333, 0.6667, 0.0705], ["N", 0.3333, 0.1667, 0.0705], ["N", 0.5, 0.5, 0.0705], ["N", 0.6667, 0.8333, 0.0705], ["N", 0.5, 0.0, 0.0705], ["N", 0.6667, 0.3333, 0.0705], ["N", 0.8333, 0.6667, 0.0705], ["N", 0.8333, 0.1667, 0.0705], ["Ga", 0.0, 0.5, 0.1132], ["Ga", 0.1667, 0.8333, 0.1132], ["Ga", 0.0, 0.0, 0.1132], ["Ga", 0.1667, 0.3333, 0.1132], ["Ga", 0.3333, 0.6667, 0.1132], ["Ga", 0.3333, 0.1667, 0.1132], ["Ga", 0.5, 0.5, 0.1132], ["Ga", 0.6667, 0.8333, 0.1132], ["Ga", 0.5, 0.0, 0.1132], ["Ga", 0.6667, 0.3333, 0.1132], ["Ga", 0.8333, 0.6667, 0.1132], ["Ga", 0.8333, 0.1667, 0.1132], ["N", 0.1667, 0.6667, 0.1271], ["N", 0.3333, 1.0, 0.1271], ["N", 0.1667, 0.1667, 0.1271], ["N", 0.3333, 0.5, 0.1271], ["N", 0.5, 0.8333, 0.1271], ["N", 0.5, 0.3333, 0.1271], ["N", 0.6667, 0.6667, 0.1271], ["N", 0.8333, 1.0, 0.1271], ["N", 0.6667, 0.1667, 0.1271], ["N", 0.8333, 0.5, 0.1271], ["N", 0.0, 0.8333, 0.1271], ["N", 1.0, 0.3333, 0.1271], ["Ga", 0.1667, 0.6667, 0.1698], ["Ga", 0.3333, 1.0, 0.1698], ["Ga", 0.1667, 0.1667, 0.1698], ["Ga", 0.3333, 0.5, 0.1698], ["Ga", 0.5, 0.8333, 0.1698], ["Ga", 0.5, 0.3333, 0.1698], ["Ga", 0.6667, 0.6667, 0.1698], ["Ga", 0.8333, 1.0, 0.1698], ["Ga", 0.6667, 0.1667, 0.1698], ["Ga", 0.8333, 0.5, 0.1698], ["Ga", 0.0, 0.8333, 0.1698], ["Ga", 1.0, 0.3333, 0.1698], ["N", 0.0, 0.5, 0.1837], ["N", 0.1667, 0.8333, 0.1837], ["N", 0.0, 0.0, 0.1837], ["N", 0.1667, 0.3333, 0.1837], ["N", 0.3333, 0.6667, 0.1837], ["N", 0.3333, 0.1667, 0.1837], ["N", 0.5, 0.5, 0.1837], ["N", 0.6667, 0.8333, 0.1837], ["N", 0.5, 0.0, 0.1837], ["N", 0.6667, 0.3333, 0.1837], ["N", 0.8333, 0.6667, 0.1837], ["N", 0.8333, 0.1667, 0.1837], ["Ga", 0.0, 0.5, 0.2264], ["Ga", 0.1667, 0.8333, 0.2264], ["Ga", 0.0, 0.0, 0.2264], ["Ga", 0.1667, 0.3333, 0.2264], ["Ga", 0.3333, 0.6667, 0.2264], ["Ga", 0.3333, 0.1667, 0.2264], ["Ga", 0.5, 0.5, 0.2264], ["Ga", 0.6667, 0.8333, 0.2264], ["Ga", 0.5, 0.0, 0.2264], ["Ga", 0.6667, 0.3333, 0.2264], ["Ga", 0.8333, 0.6667, 0.2264], ["Ga", 0.8333, 0.1667, 0.2264], ["N", 0.1667, 0.6667, 0.2403], ["N", 0.3333, 1.0, 0.2403], ["N", 0.1667, 0.1667, 0.2403], ["N", 0.3333, 0.5, 0.2403], ["N", 0.5, 0.8333, 0.2403], ["N", 0.5, 0.3333, 0.2403], ["N", 0.6667, 0.6667, 0.2403], ["N", 0.8333, 1.0, 0.2403], ["N", 0.6667, 0.1667, 0.2403], ["N", 0.8333, 0.5, 0.2403], ["N", 0.0, 0.8333, 0.2403], ["N", 1.0, 0.3333, 0.2403], ["H", 0.3333, 1.0, 0.2625], ["H", 0.1667, 0.1667, 0.2625], ["H", 0.3333, 0.5, 0.2625], ["H", 0.5, 0.8333, 0.2625], ["H", 0.6667, 0.6667, 0.2625], ["H", 0.6667, 0.1667, 0.2625], ["H", 0.8333, 0.5, 0.2625], ["H", 0.0, 0.8333, 0.2625], ["H", 1.0, 0.3333, 0.2625], ["O", 0.7672, 0.5571, 0.8569], ["Ga", 0.4835, 0.0571, 0.7814], ["O", 0.2792, 0.2739, 0.7607], ["O", 0.4685, 0.9593, 0.9627], ["O", 0.0168, 0.8565, 0.8606], ["O", 0.8434, 0.1525, 0.7624], ["O", 0.4996, 0.4886, 0.8618], ["Al", 0.2359, 0.2106, 0.8234], ["O", 0.7756, 0.3629, 0.9005], ["O", 0.2617, 0.2189, 0.8616], ["Ga", 0.3137, 0.4029, 0.8775], ["Ga", 0.762, 0.5082, 0.7368], ["Al", 0.8506, 0.9709, 0.9398], ["O", 0.319, 0.9121, 0.7018], ["O", 0.9191, 0.0208, 0.8572], ["O", 0.7097, 0.3217, 0.651], ["Al", 0.2291, 0.6311, 0.8768], ["Ga", 0.9608, 0.15, 0.7337], ["O", 0.1349, 0.632, 0.7504], ["O", 0.5134, 0.9024, 0.7965], ["Ga", 0.7239, 0.7074, 0.7852], ["Al", 0.3455, 0.027, 0.6695], ["Ga", 0.0907, 0.6733, 0.9344], ["Ga", 0.9511, 0.6696, 0.8684], ["O", 0.8313, 0.6742, 0.6509], ["O", 0.8741, 0.4384, 0.7494], ["O", 0.5904, 0.0294, 0.8545], ["Ga", 0.4412, 0.7356, 0.8148], ["O", 0.4022, 0.3419, 0.8117], ["Al", 0.9262, 0.3901, 0.88], ["O", 0.3241, 0.1734, 0.6526], ["O", 0.5956, 0.7151, 0.815], ["O", 0.4351, 0.5332, 0.7509], ["O", 0.1744, 0.8881, 0.6507], ["O", 0.6429, 0.8223, 0.6536], ["O", 0.1479, 0.0445, 0.8067], ["Ga", 0.4543, 0.2264, 0.7231], ["Al", 0.1431, 0.441, 0.8215], ["Ga", 0.7619, 0.8663, 0.8348], ["O", 0.9535, 0.6689, 0.9098], ["Al", 0.6413, 0.147, 0.6674], ["Ga", 0.7867, 0.9916, 0.6735], ["Al", 0.8181, 0.6849, 0.9263], ["O", 0.0024, 0.4374, 0.8007], ["O", 0.2264, 0.6815, 0.912], ["O", 0.8086, 0.6885, 0.7493], ["Ga", 0.6466, 0.4094, 0.8861], ["Al", 0.2847, 0.3911, 0.7302], ["O", 0.691, 0.8836, 0.9604], ["Al", 0.0325, 0.4655, 0.7267], ["Ga", 0.3969, 0.964, 0.8453], ["O", 0.5175, 0.4875, 0.6532], ["Al", 0.9856, 0.9788, 0.8891], ["O", 0.9559, 0.1036, 0.9141], ["O", 0.9784, 0.516, 0.9584], ["O", 0.7646, 0.504, 0.6958], ["O", 0.6528, 0.0323, 0.6923], ["O", 0.9136, 0.3404, 0.7002], ["Ga", 0.9592, 0.8633, 0.7354], ["Ga", 0.1128, 0.6357, 0.7892], ["Al", 0.6871, 0.9865, 0.7768], ["O", 0.5658, 0.896, 0.912], ["O", 0.4658, 0.451, 0.959], ["O", 0.1544, 0.0371, 0.9076], ["O", 0.4145, 0.5873, 0.9018], ["O", 0.0242, 0.5004, 0.6496], ["Ga", 0.4985, 0.9525, 0.7154], ["O", 0.469, 0.2725, 0.9054], ["Ga", 0.1587, 0.0021, 0.9461], ["O", 0.8698, 0.265, 0.8504], ["O", 0.0913, 0.7478, 0.8139], ["O", 0.1244, 0.8755, 0.7519], ["Ga", 0.9958, 0.8431, 0.6652], ["O", 0.6616, 0.5656, 0.9087], ["Al", 0.5783, 0.6329, 0.8864], ["O", 0.0416, 0.563, 0.8652], ["O", 0.4683, 0.7703, 0.7129], ["Ga", 0.1597, 0.7708, 0.7211], ["Ga", 0.8688, 0.4337, 0.6747], ["Al", 0.9252, 0.1493, 0.8344], ["O", 0.9505, 0.9705, 0.6508], ["O", 0.6494, 0.7966, 0.8682], ["O", 0.0073, 0.7964, 0.7024], ["O", 0.5057, 0.1596, 0.6922], ["O", 0.3823, 0.1062, 0.7549], ["O", 0.7875, 0.0238, 0.8121], ["Ga", 0.2, 0.0699, 0.7654], ["Ga", 0.5851, 0.4481, 0.8309], ["O", 0.8879, 0.0074, 0.7062], ["Ga", 0.4644, 0.4028, 0.7736], ["O", 0.6619, 0.3278, 0.9584], ["O", 0.3332, 0.6584, 0.6519], ["O", 0.003, 0.0058, 0.9623], ["O", 0.2152, 0.4786, 0.8579], ["Al", 0.6821, 0.5787, 0.6747], ["O", 0.1, 0.2624, 0.8208], ["O", 0.6449, 0.517, 0.7934], ["O", 0.1858, 0.3598, 0.6512], ["O", 0.1456, 0.8347, 0.9584], ["O", 0.7882, 0.1301, 0.6488], ["O", 0.3819, 0.7749, 0.8552], ["O", 0.3984, 0.6716, 0.9602], ["O", 0.8526, 0.8496, 0.9133], ["O", 0.6784, 0.2127, 0.7979], ["O", 0.8168, 0.6781, 0.9624], ["Al", 0.5172, 0.8501, 0.9468], ["O", 0.6836, 0.8303, 0.7612], ["O", 0.3248, 0.1511, 0.9611], ["O", 0.3144, 0.4966, 0.6944], ["O", 0.2633, 0.602, 0.8043], ["O", 0.1017, 0.3457, 0.7342], ["O", 0.8612, 0.2048, 0.9576], ["O", 0.8669, 0.8143, 0.8108], ["O", 0.1658, 0.3728, 0.9607], ["Al", 0.3146, 0.132, 0.8875], ["Ga", 0.332, 0.3431, 0.6694], ["Ga", 0.8465, 0.3097, 0.7779], ["O", 0.2339, 0.3365, 0.9132], ["Al", 0.1816, 0.5174, 0.6711], ["Al", 0.043, 0.872, 0.8213], ["Ga", 0.5625, 0.7022, 0.7342], ["O", 0.388, 0.0502, 0.8136], ["O", 0.997, 0.3712, 0.9119], ["Al", 0.5537, 0.8835, 0.8763], ["Ga", 0.4889, 0.3038, 0.945], ["O", 0.5928, 0.2991, 0.8505], ["O", 0.0245, 0.0388, 0.7517], ["Ga", 0.3412, 0.4989, 0.9393], ["Ga", 0.6804, 0.2045, 0.8382], ["O", 0.5781, 0.3796, 0.7444], ["O", 0.3272, 0.9915, 0.8769], ["O", 0.6197, 0.6585, 0.6989], ["O", 0.3345, 0.284, 0.707], ["Al", 0.0613, 0.2736, 0.9291], ["O", 0.1249, 0.5987, 0.699], ["Ga", 0.481, 0.6889, 0.6774], ["O", 0.4822, 0.0286, 0.6474], ["O", 0.577, 0.0268, 0.7508], ["Ga", 0.8369, 0.3465, 0.9395]]}, "structure_after_r2scan": {"lattice_angstrom": [[9.567, 5.524, 0.0], [-9.567, 5.524, 0.0], [0.0, 0.0, 45.893]], "sites_fractional": [["Ga", 0.0027, 0.5003, 0.6104], ["Ga", 0.1689, 0.8387, 0.6112], ["Ga", 0.9941, 0.9988, 0.6116], ["Ga", 0.1649, 0.3332, 0.6115], ["Ga", 0.3353, 0.6672, 0.6116], ["Ga", 0.3308, 0.1656, 0.6121], ["Ga", 0.5025, 0.4979, 0.6117], ["Ga", 0.6638, 0.8334, 0.613], ["Ga", 0.4972, 0.0011, 0.6086], ["Ga", 0.671, 0.3309, 0.6115], ["Ga", 0.8319, 0.6671, 0.6102], ["Ga", 0.8297, 0.1633, 0.6102], ["N", 0.1697, 0.6707, 0.5979], ["N", 0.3307, 0.0023, 0.5961], ["N", 0.1636, 0.1654, 0.5981], ["N", 0.3361, 0.4998, 0.5977], ["N", 0.4992, 0.8334, 0.5976], ["N", 0.5022, 0.3314, 0.5984], ["N", 0.6646, 0.6669, 0.5979], ["N", 0.8287, 0.9961, 0.5968], ["N", 0.6658, 0.1664, 0.5957], ["N", 0.8346, 0.5009, 0.5977], ["N", 0.9992, 0.8331, 0.5975], ["N", 0.9986, 0.331, 0.5971], ["Ga", 0.1676, 0.6679, 0.5551], ["Ga", 0.3327, 0.0006, 0.5543], ["Ga", 0.1662, 0.1664, 0.5553], ["Ga", 0.3339, 0.5, 0.5551], ["Ga", 0.5003, 0.8331, 0.5549], ["Ga", 0.5003, 0.3328, 0.5553], ["Ga", 0.666, 0.667, 0.5551], ["Ga", 0.8325, 0.9991, 0.5548], ["Ga", 0.6669, 0.167, 0.5541], ["Ga", 0.8333, 0.4999, 0.5549], ["Ga", 0.0002, 0.8337, 0.5549], ["Ga", 0.9999, 0.3326, 0.5547], ["N", 0.0, 0.5, 0.5408], ["N", 0.1667, 0.8333, 0.5408], ["N", 0.0, 0.0, 0.5408], ["N", 0.1667, 0.3333, 0.5408], ["N", 0.3333, 0.6667, 0.5408], ["N", 0.3333, 0.1667, 0.5408], ["N", 0.5, 0.5, 0.5408], ["N", 0.6667, 0.8333, 0.5408], ["N", 0.5, 0.0, 0.5408], ["N", 0.6667, 0.3333, 0.5408], ["N", 0.8333, 0.6667, 0.5408], ["N", 0.8333, 0.1667, 0.5408], ["Ga", 0.0, 0.5, 0.4982], ["Ga", 0.1667, 0.8333, 0.4982], ["Ga", 0.0, 0.0, 0.4982], ["Ga", 0.1667, 0.3333, 0.4982], ["Ga", 0.3333, 0.6667, 0.4982], ["Ga", 0.3333, 0.1667, 0.4982], ["Ga", 0.5, 0.5, 0.4982], ["Ga", 0.6667, 0.8333, 0.4982], ["Ga", 0.5, 0.0, 0.4982], ["Ga", 0.6667, 0.3333, 0.4982], ["Ga", 0.8333, 0.6667, 0.4982], ["Ga", 0.8333, 0.1667, 0.4982], ["N", 0.1667, 0.6667, 0.4842], ["N", 0.3333, 1.0, 0.4842], ["N", 0.1667, 0.1667, 0.4842], ["N", 0.3333, 0.5, 0.4842], ["N", 0.5, 0.8333, 0.4842], ["N", 0.5, 0.3333, 0.4842], ["N", 0.6667, 0.6667, 0.4842], ["N", 0.8333, 1.0, 0.4842], ["N", 0.6667, 0.1667, 0.4842], ["N", 0.8333, 0.5, 0.4842], ["N", 0.0, 0.8333, 0.4842], ["N", 1.0, 0.3333, 0.4842], ["Ga", 0.1667, 0.6667, 0.4416], ["Ga", 0.3333, 1.0, 0.4416], ["Ga", 0.1667, 0.1667, 0.4416], ["Ga", 0.3333, 0.5, 0.4416], ["Ga", 0.5, 0.8333, 0.4416], ["Ga", 0.5, 0.3333, 0.4416], ["Ga", 0.6667, 0.6667, 0.4416], ["Ga", 0.8333, 1.0, 0.4416], ["Ga", 0.6667, 0.1667, 0.4416], ["Ga", 0.8333, 0.5, 0.4416], ["Ga", 0.0, 0.8333, 0.4416], ["Ga", 1.0, 0.3333, 0.4416], ["N", 0.0, 0.5, 0.4276], ["N", 0.1667, 0.8333, 0.4276], ["N", 0.0, 0.0, 0.4276], ["N", 0.1667, 0.3333, 0.4276], ["N", 0.3333, 0.6667, 0.4276], ["N", 0.3333, 0.1667, 0.4276], ["N", 0.5, 0.5, 0.4276], ["N", 0.6667, 0.8333, 0.4276], ["N", 0.5, 0.0, 0.4276], ["N", 0.6667, 0.3333, 0.4276], ["N", 0.8333, 0.6667, 0.4276], ["N", 0.8333, 0.1667, 0.4276], ["Ga", 0.0, 0.5, 0.385], ["Ga", 0.1667, 0.8333, 0.385], ["Ga", 0.0, 0.0, 0.385], ["Ga", 0.1667, 0.3333, 0.385], ["Ga", 0.3333, 0.6667, 0.385], ["Ga", 0.3333, 0.1667, 0.385], ["Ga", 0.5, 0.5, 0.385], ["Ga", 0.6667, 0.8333, 0.385], ["Ga", 0.5, 0.0, 0.385], ["Ga", 0.6667, 0.3333, 0.385], ["Ga", 0.8333, 0.6667, 0.385], ["Ga", 0.8333, 0.1667, 0.385], ["N", 0.1667, 0.6667, 0.3711], ["N", 0.3333, 1.0, 0.3711], ["N", 0.1667, 0.1667, 0.3711], ["N", 0.3333, 0.5, 0.3711], ["N", 0.5, 0.8333, 0.3711], ["N", 0.5, 0.3333, 0.3711], ["N", 0.6667, 0.6667, 0.3711], ["N", 0.8333, 1.0, 0.3711], ["N", 0.6667, 0.1667, 0.3711], ["N", 0.8333, 0.5, 0.3711], ["N", 0.0, 0.8333, 0.3711], ["N", 1.0, 0.3333, 0.3711], ["H", 0.3333, 1.0, 0.3488], ["H", 0.1667, 0.1667, 0.3488], ["H", 0.3333, 0.5, 0.3488], ["H", 0.5, 0.8333, 0.3488], ["H", 0.6667, 0.6667, 0.3488], ["H", 0.6667, 0.1667, 0.3488], ["H", 0.8333, 0.5, 0.3488], ["H", 0.0, 0.8333, 0.3488], ["H", 1.0, 0.3333, 0.3488], ["Ga", 0.9998, 0.5017, 0.999], ["Ga", 0.1675, 0.8324, 0.9997], ["Ga", 0.0002, 0.9997, 0.003], ["Ga", 0.1653, 0.3374, 0.0002], ["Ga", 0.3435, 0.6682, 0.9995], ["Ga", 0.3318, 0.1647, 0.0021], ["Ga", 0.4989, 0.4977, 0.9992], ["Ga", 0.6719, 0.8375, 0.0007], ["Ga", 0.4978, 0.9979, 0.0003], ["Ga", 0.6687, 0.3332, 0.9998], ["Ga", 0.8326, 0.6668, 0.0004], ["Ga", 0.8351, 0.1715, 0.9983], ["N", 0.1716, 0.6667, 0.0119], ["N", 0.3305, 0.998, 0.0147], ["N", 0.1673, 0.1705, 0.0142], ["N", 0.3348, 0.4991, 0.0142], ["N", 0.5043, 0.8335, 0.0151], ["N", 0.5015, 0.3324, 0.0136], ["N", 0.6635, 0.6659, 0.0137], ["N", 0.8363, 0.006, 0.0143], ["N", 0.6671, 0.1664, 0.0134], ["N", 0.8335, 0.4999, 0.014], ["N", 0.0016, 0.8324, 0.0148], ["N", 0.9993, 0.3368, 0.0141], ["Ga", 0.1675, 0.6664, 0.0557], ["Ga", 0.3329, 0.9992, 0.0568], ["Ga", 0.1669, 0.1679, 0.0568], ["Ga", 0.3338, 0.5001, 0.0564], ["Ga", 0.5005, 0.8332, 0.0567], ["Ga", 0.5009, 0.3338, 0.0564], ["Ga", 0.6657, 0.6665, 0.0562], ["Ga", 0.8332, 0.0014, 0.0567], ["Ga", 0.667, 0.1665, 0.056], ["Ga", 0.8334, 0.4998, 0.0563], ["Ga", 0.0003, 0.8327, 0.0569], ["Ga", 0.9995, 0.3337, 0.0563], ["N", 0.0, 0.5, 0.0705], ["N", 0.1667, 0.8333, 0.0705], ["N", 0.0, 0.0, 0.0705], ["N", 0.1667, 0.3333, 0.0705], ["N", 0.3333, 0.6667, 0.0705], ["N", 0.3333, 0.1667, 0.0705], ["N", 0.5, 0.5, 0.0705], ["N", 0.6667, 0.8333, 0.0705], ["N", 0.5, 0.0, 0.0705], ["N", 0.6667, 0.3333, 0.0705], ["N", 0.8333, 0.6667, 0.0705], ["N", 0.8333, 0.1667, 0.0705], ["Ga", 0.0, 0.5, 0.1132], ["Ga", 0.1667, 0.8333, 0.1132], ["Ga", 0.0, 0.0, 0.1132], ["Ga", 0.1667, 0.3333, 0.1132], ["Ga", 0.3333, 0.6667, 0.1132], ["Ga", 0.3333, 0.1667, 0.1132], ["Ga", 0.5, 0.5, 0.1132], ["Ga", 0.6667, 0.8333, 0.1132], ["Ga", 0.5, 0.0, 0.1132], ["Ga", 0.6667, 0.3333, 0.1132], ["Ga", 0.8333, 0.6667, 0.1132], ["Ga", 0.8333, 0.1667, 0.1132], ["N", 0.1667, 0.6667, 0.1271], ["N", 0.3333, 1.0, 0.1271], ["N", 0.1667, 0.1667, 0.1271], ["N", 0.3333, 0.5, 0.1271], ["N", 0.5, 0.8333, 0.1271], ["N", 0.5, 0.3333, 0.1271], ["N", 0.6667, 0.6667, 0.1271], ["N", 0.8333, 1.0, 0.1271], ["N", 0.6667, 0.1667, 0.1271], ["N", 0.8333, 0.5, 0.1271], ["N", 0.0, 0.8333, 0.1271], ["N", 1.0, 0.3333, 0.1271], ["Ga", 0.1667, 0.6667, 0.1698], ["Ga", 0.3333, 1.0, 0.1698], ["Ga", 0.1667, 0.1667, 0.1698], ["Ga", 0.3333, 0.5, 0.1698], ["Ga", 0.5, 0.8333, 0.1698], ["Ga", 0.5, 0.3333, 0.1698], ["Ga", 0.6667, 0.6667, 0.1698], ["Ga", 0.8333, 1.0, 0.1698], ["Ga", 0.6667, 0.1667, 0.1698], ["Ga", 0.8333, 0.5, 0.1698], ["Ga", 0.0, 0.8333, 0.1698], ["Ga", 1.0, 0.3333, 0.1698], ["N", 0.0, 0.5, 0.1837], ["N", 0.1667, 0.8333, 0.1837], ["N", 0.0, 0.0, 0.1837], ["N", 0.1667, 0.3333, 0.1837], ["N", 0.3333, 0.6667, 0.1837], ["N", 0.3333, 0.1667, 0.1837], ["N", 0.5, 0.5, 0.1837], ["N", 0.6667, 0.8333, 0.1837], ["N", 0.5, 0.0, 0.1837], ["N", 0.6667, 0.3333, 0.1837], ["N", 0.8333, 0.6667, 0.1837], ["N", 0.8333, 0.1667, 0.1837], ["Ga", 0.0, 0.5, 0.2264], ["Ga", 0.1667, 0.8333, 0.2264], ["Ga", 0.0, 0.0, 0.2264], ["Ga", 0.1667, 0.3333, 0.2264], ["Ga", 0.3333, 0.6667, 0.2264], ["Ga", 0.3333, 0.1667, 0.2264], ["Ga", 0.5, 0.5, 0.2264], ["Ga", 0.6667, 0.8333, 0.2264], ["Ga", 0.5, 0.0, 0.2264], ["Ga", 0.6667, 0.3333, 0.2264], ["Ga", 0.8333, 0.6667, 0.2264], ["Ga", 0.8333, 0.1667, 0.2264], ["N", 0.1667, 0.6667, 0.2403], ["N", 0.3333, 1.0, 0.2403], ["N", 0.1667, 0.1667, 0.2403], ["N", 0.3333, 0.5, 0.2403], ["N", 0.5, 0.8333, 0.2403], ["N", 0.5, 0.3333, 0.2403], ["N", 0.6667, 0.6667, 0.2403], ["N", 0.8333, 1.0, 0.2403], ["N", 0.6667, 0.1667, 0.2403], ["N", 0.8333, 0.5, 0.2403], ["N", 0.0, 0.8333, 0.2403], ["N", 1.0, 0.3333, 0.2403], ["H", 0.3333, 1.0, 0.2625], ["H", 0.1667, 0.1667, 0.2625], ["H", 0.3333, 0.5, 0.2625], ["H", 0.5, 0.8333, 0.2625], ["H", 0.6667, 0.6667, 0.2625], ["H", 0.6667, 0.1667, 0.2625], ["H", 0.8333, 0.5, 0.2625], ["H", 0.0, 0.8333, 0.2625], ["H", 1.0, 0.3333, 0.2625], ["O", 0.7647, 0.5511, 0.857], ["Ga", 0.4817, 0.0493, 0.7814], ["O", 0.2768, 0.2674, 0.7609], ["O", 0.4694, 0.9574, 0.9627], ["O", 0.0157, 0.8508, 0.8607], ["O", 0.843, 0.1457, 0.7629], ["O", 0.4978, 0.4802, 0.8622], ["Al", 0.2329, 0.2045, 0.8235], ["O", 0.7741, 0.3585, 0.9007], ["O", 0.2588, 0.2115, 0.8617], ["Ga", 0.3118, 0.3957, 0.8777], ["Ga", 0.7601, 0.501, 0.737], ["Al", 0.85, 0.9635, 0.9397], ["O", 0.3187, 0.9088, 0.702], ["O", 0.917, 0.0147, 0.8575], ["O", 0.7092, 0.3202, 0.6512], ["Al", 0.2268, 0.6239, 0.877], ["Ga", 0.9605, 0.143, 0.7341], ["O", 0.1334, 0.625, 0.7507], ["O", 0.5119, 0.8948, 0.7965], ["Ga", 0.7221, 0.7003, 0.7854], ["Al", 0.3459, 0.025, 0.6696], ["Ga", 0.0898, 0.6694, 0.9344], ["Ga", 0.9492, 0.6632, 0.8681], ["O", 0.8314, 0.6726, 0.6513], ["O", 0.8728, 0.4327, 0.75], ["O", 0.5871, 0.0209, 0.8545], ["Ga", 0.439, 0.7278, 0.8146], ["O", 0.3994, 0.3356, 0.812], ["Al", 0.9238, 0.3835, 0.8801], ["O", 0.3249, 0.172, 0.6528], ["O", 0.5935, 0.7076, 0.8151], ["O", 0.4323, 0.5273, 0.7512], ["O", 0.1746, 0.887, 0.6509], ["O", 0.6434, 0.8208, 0.6538], ["O", 0.1461, 0.0383, 0.8069], ["Ga", 0.4518, 0.2213, 0.7233], ["Al", 0.1395, 0.4341, 0.822], ["Ga", 0.7595, 0.8591, 0.835], ["O", 0.9526, 0.6635, 0.9097], ["Al", 0.6412, 0.1454, 0.6675], ["Ga", 0.7875, 0.9915, 0.6734], ["Al", 0.8171, 0.6787, 0.9262], ["O", 0.9991, 0.4299, 0.8012], ["O", 0.2244, 0.6725, 0.9124], ["O", 0.811, 0.6811, 0.7503], ["Ga", 0.644, 0.4026, 0.886], ["Al", 0.2824, 0.3854, 0.7304], ["O", 0.6909, 0.8804, 0.9605], ["Al", 0.0305, 0.4597, 0.7269], ["Ga", 0.3933, 0.9553, 0.8454], ["O", 0.5182, 0.4864, 0.6534], ["Al", 0.9847, 0.973, 0.8891], ["O", 0.9548, 0.098, 0.9146], ["O", 0.9776, 0.5131, 0.9585], ["O", 0.7647, 0.5021, 0.6961], ["O", 0.6527, 0.0302, 0.6924], ["O", 0.9099, 0.3377, 0.7005], ["Ga", 0.9618, 0.8533, 0.7367], ["Ga", 0.1091, 0.6278, 0.7895], ["Al", 0.686, 0.9794, 0.7768], ["O", 0.5655, 0.8925, 0.912], ["O", 0.464, 0.448, 0.9592], ["O", 0.1532, 0.0312, 0.9075], ["O", 0.4142, 0.5819, 0.9019], ["O", 0.0251, 0.4986, 0.6499], ["Ga", 0.4988, 0.9495, 0.7153], ["O", 0.4664, 0.2679, 0.9054], ["Ga", 0.1587, 0.9987, 0.946], ["O", 0.8667, 0.257, 0.8508], ["O", 0.088, 0.7393, 0.8145], ["O", 0.1275, 0.8686, 0.7526], ["Ga", 0.9962, 0.8416, 0.6657], ["O", 0.66, 0.5589, 0.9091], ["Al", 0.5766, 0.6253, 0.8864], ["O", 0.0399, 0.5565, 0.8655], ["O", 0.4673, 0.7667, 0.7129], ["Ga", 0.1611, 0.7646, 0.7211], ["Ga", 0.8692, 0.4326, 0.6747], ["Al", 0.9223, 0.1418, 0.8344], ["O", 0.9504, 0.9679, 0.6509], ["O", 0.6471, 0.789, 0.8685], ["O", 0.0096, 0.7937, 0.7027], ["O", 0.5053, 0.156, 0.6925], ["O", 0.3823, 0.1016, 0.7553], ["O", 0.7845, 0.0161, 0.8123], ["Ga", 0.1996, 0.0641, 0.7658], ["Ga", 0.5831, 0.4405, 0.8309], ["O", 0.8886, 0.0082, 0.7058], ["Ga", 0.4619, 0.3966, 0.7739], ["O", 0.6601, 0.3257, 0.9584], ["O", 0.3343, 0.6554, 0.6521], ["O", 0.0023, 0.0006, 0.9625], ["O", 0.2122, 0.471, 0.8584], ["Al", 0.6823, 0.5764, 0.675], ["O", 0.0972, 0.2559, 0.8213], ["O", 0.643, 0.5101, 0.7937], ["O", 0.1857, 0.3572, 0.6514], ["O", 0.146, 0.8313, 0.9584], ["O", 0.7876, 0.129, 0.6488], ["O", 0.3793, 0.7671, 0.8556], ["O", 0.3984, 0.6692, 0.9604], ["O", 0.852, 0.8434, 0.9132], ["O", 0.6758, 0.2044, 0.798], ["O", 0.8169, 0.6748, 0.9624], ["Al", 0.517, 0.8474, 0.9467], ["O", 0.682, 0.8228, 0.7614], ["O", 0.3242, 0.1485, 0.9611], ["O", 0.3138, 0.4918, 0.6948], ["O", 0.2598, 0.5952, 0.805], ["O", 0.0996, 0.3396, 0.7344], ["O", 0.8603, 0.2041, 0.9581], ["O", 0.8651, 0.8073, 0.8112], ["O", 0.1645, 0.3698, 0.9608], ["Al", 0.3136, 0.1261, 0.8875], ["Ga", 0.3323, 0.3414, 0.6698], ["Ga", 0.8441, 0.3021, 0.7781], ["O", 0.2321, 0.3309, 0.9134], ["Al", 0.1829, 0.5145, 0.6714], ["Al", 0.0414, 0.8654, 0.8214], ["Ga", 0.5588, 0.6963, 0.7345], ["O", 0.384, 0.0396, 0.8136], ["O", 0.9953, 0.3653, 0.9119], ["Al", 0.5508, 0.8755, 0.8763], ["Ga", 0.4876, 0.3017, 0.9448], ["O", 0.5912, 0.2918, 0.8505], ["O", 0.023, 0.0298, 0.7518], ["Ga", 0.3393, 0.4957, 0.9393], ["Ga", 0.6774, 0.1958, 0.8383], ["O", 0.5761, 0.3747, 0.7444], ["O", 0.3288, 0.9866, 0.8774], ["O", 0.6191, 0.6549, 0.6992], ["O", 0.3318, 0.2782, 0.7072], ["Al", 0.0599, 0.2687, 0.9293], ["O", 0.1252, 0.594, 0.6993], ["Ga", 0.4828, 0.6875, 0.6775], ["O", 0.4825, 0.0275, 0.6475], ["O", 0.576, 0.0195, 0.751], ["Ga", 0.8364, 0.3434, 0.9394]]}, "definitions": "The barrier for holes is the channel's valence edge less the insulator's, and that for electrons is the insulator's conduction edge less the channel's. By our own rule, the glass's valence edge passes over one filled level for every 20 anions, which in oxides usually puts it 0.2 to 0.7 eV under the highest, and with nitrogen can put it further. Its conduction edge passes over up to as many empty levels that are spread over fewer than ten atoms.", "run_times": ["r²SCAN and HSE06 on the channel's crystal (4 atoms): 11 s on 16 vCPUs (Intel Xeon).", "melt, quench and vibrations of the glass with PET-MAD, 6 runs (125 atoms): 1,431 to 3,516 s each on 4 vCPUs (AMD EPYC, Intel Xeon).", "r²SCAN relaxation of the glass in the DFT code, 6 runs (125 atoms): 185 to 654 s each on 16 vCPUs (AMD EPYC, Intel Xeon).", "levels of the glass in the DFT code, once with HSE06 and twice with dielectric-dependent PBE0, 6 runs (125 atoms): 289 to 630 s each on 16 vCPUs (AMD EPYC, Intel Xeon).", "melt and quench of the insulator on the channel with PET-MAD, 10 runs (307 atoms): 743 to 2,523 s each on 16 vCPUs (AMD EPYC, Intel Xeon).", "r²SCAN relaxation of the stack in the DFT code, 10 runs (397 atoms): 287 to 835 s each on 16 vCPUs (AMD EPYC, Intel Xeon)."]}